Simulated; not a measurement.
{"formula": "Cs2S2O3·H2O", "space_group": "C2/m", "property": "infrared spectrum", "method": {"name": "r²SCAN, from the harmonic vibrations at Γ and the Born charges", "program": "dft", "known_error": "In our tests of r²SCAN on 200 measured infrared and Raman lines of 41 crystals, half of the frequencies were within 1.6% and nine in ten within 7%, soft ones worst, but no intensity was compared with a measurement."}, "notes": ["By symmetry, the optical modes are 18Ag + 12Bg, seen in Raman spectra alone; and 11Au + 16Bu, seen in infrared spectra alone.", "Only a few kinds of bond are examined in naming a mode's motion, so it may also stretch others.", "The lines are at their harmonic, transverse frequencies. Stability away from Γ wasn't calculated. Intensities are areas, averaged over directions and for a mole of the formula as it's written. A relative one has the largest as 100, and is null where symmetry forbids the line. Brackets give the direction of the field that is absorbed. Only the main shares of the kinetic energy are given.", "Harmonic stretches of bonds to H lie several per cent above the real ones.", "The remaining notes are on the crystal's structure and ground state.", "The gap in r²SCAN is typically 20 to 30% too narrow, by our tests."], "values": {"infrared_active_lines": 27, "strongest_line_cm-1": 3507, "its_intensity_km_per_mol": 1948, "total_intensity_km_per_mol": 5508, "highest_polar_longitudinal_frequency_cm-1": 3535, "lines": [{"frequency_cm-1": 32, "symmetry": "Ag", "relative_intensity": null, "raman_active": true, "kinetic_energy": "Cs 65%, S 17%, O 17%"}, {"frequency_cm-1": 39, "symmetry": "Bg", "relative_intensity": null, "raman_active": true, "kinetic_energy": "Cs 75%"}, {"frequency_cm-1": 49, "symmetry": "Bu (⊥ b)", "relative_intensity": 0, "raman_active": false, "kinetic_energy": "Cs 91%"}, {"frequency_cm-1": 54, "symmetry": "Ag", "relative_intensity": null, "raman_active": true, "kinetic_energy": "Cs 93%"}, {"frequency_cm-1": 55, "symmetry": "Au (∥ b)", "relative_intensity": 0, "raman_active": false, "kinetic_energy": "Cs 93%"}, {"frequency_cm-1": 56, "symmetry": "Ag", "relative_intensity": null, "raman_active": true, "kinetic_energy": "Cs 97%"}, {"frequency_cm-1": 64, "symmetry": "Bu (⊥ b)", "relative_intensity": 0, "raman_active": false, "kinetic_energy": "Cs 96%"}, {"frequency_cm-1": 66, "symmetry": "Ag", "relative_intensity": null, "raman_active": true, "kinetic_energy": "Cs 95%"}, {"frequency_cm-1": 68, "symmetry": "Bg", "relative_intensity": null, "raman_active": true, "kinetic_energy": "Cs 89%"}, {"frequency_cm-1": 76, "symmetry": "Bu (⊥ b)", "relative_intensity": 4, "raman_active": false, "kinetic_energy": "O 54%, Cs 28%, S 16%"}, {"frequency_cm-1": 82, "symmetry": "Au (∥ b)", "relative_intensity": 2, "raman_active": false, "kinetic_energy": "O 46%, S 31%, Cs 19%"}, {"frequency_cm-1": 83, "symmetry": "Bg", "relative_intensity": null, "raman_active": true, "kinetic_energy": "O 45%, S 34%, Cs 17%"}, {"frequency_cm-1": 90, "symmetry": "Bu (⊥ b)", "relative_intensity": 0, "raman_active": false, "kinetic_energy": "O 63%, S 26%"}, {"frequency_cm-1": 94, "symmetry": "Ag", "relative_intensity": null, "raman_active": true, "kinetic_energy": "O 58%, Cs 25%, S 16%"}, {"frequency_cm-1": 96, "symmetry": "Bg", "relative_intensity": null, "raman_active": true, "kinetic_energy": "O 84%", "motion": "turns S₂O₃ groups"}, {"frequency_cm-1": 96, "symmetry": "Ag", "relative_intensity": null, "raman_active": true, "kinetic_energy": "O 80%", "motion": "shifts H₂O groups"}, {"frequency_cm-1": 97, "symmetry": "Bu (⊥ b)", "relative_intensity": 4, "raman_active": false, "kinetic_energy": "O 57%, Cs 21%, S 21%"}, {"frequency_cm-1": 99, "symmetry": "Au (∥ b)", "relative_intensity": 1, "raman_active": false, "kinetic_energy": "O 82%", "motion": "turns S₂O₃ groups"}, {"frequency_cm-1": 111, "symmetry": "Ag", "relative_intensity": null, "raman_active": true, "kinetic_energy": "S 46%, O 41%", "motion": "shifts S₂O₃ groups"}, {"frequency_cm-1": 119, "symmetry": "Bu (⊥ b)", "relative_intensity": 0, "raman_active": false, "kinetic_energy": "S 44%, O 35%, Cs 18%"}, {"frequency_cm-1": 123, "symmetry": "Ag", "relative_intensity": null, "raman_active": true, "kinetic_energy": "S 49%, O 39%"}, {"frequency_cm-1": 141, "symmetry": "Bg", "relative_intensity": null, "raman_active": true, "kinetic_energy": "O 72%"}, {"frequency_cm-1": 141, "symmetry": "Au (∥ b)", "relative_intensity": 2, "raman_active": false, "kinetic_energy": "O 76%", "motion": "turns S₂O₃ groups"}, {"frequency_cm-1": 148, "symmetry": "Bg", "relative_intensity": null, "raman_active": true, "kinetic_energy": "O 62%, S 31%"}, {"frequency_cm-1": 155, "symmetry": "Au (∥ b)", "relative_intensity": 1, "raman_active": false, "kinetic_energy": "O 58%, S 37%"}, {"frequency_cm-1": 161, "symmetry": "Bu (⊥ b)", "relative_intensity": 0, "raman_active": false, "kinetic_energy": "O 71%, S 22%", "motion": "shifts H₂O groups"}, {"frequency_cm-1": 169, "symmetry": "Ag", "relative_intensity": null, "raman_active": true, "kinetic_energy": "O 75%, S 18%", "motion": "shifts H₂O groups"}, {"frequency_cm-1": 325, "symmetry": "Bg", "relative_intensity": null, "raman_active": true, "kinetic_energy": "O 72%, S 28%", "motion": "bends S₂O₃ groups"}, {"frequency_cm-1": 330, "symmetry": "Ag", "relative_intensity": null, "raman_active": true, "kinetic_energy": "O 70%, S 30%", "motion": "bends S₂O₃ groups"}, {"frequency_cm-1": 330, "symmetry": "Bu (⊥ b)", "relative_intensity": 0, "raman_active": false, "kinetic_energy": "O 73%, S 27%", "motion": "bends S₂O₃ groups"}, {"frequency_cm-1": 333, "symmetry": "Au (∥ b)", "relative_intensity": 0, "raman_active": false, "kinetic_energy": "O 71%, S 29%", "motion": "bends S₂O₃ groups"}, {"frequency_cm-1": 416, "symmetry": "Bu (⊥ b)", "relative_intensity": 0, "raman_active": false, "kinetic_energy": "S 66%, O 31%"}, {"frequency_cm-1": 417, "symmetry": "Ag", "relative_intensity": null, "raman_active": true, "kinetic_energy": "S 70%, O 28%"}, {"frequency_cm-1": 510, "symmetry": "Bu (⊥ b)", "relative_intensity": 12, "raman_active": false, "kinetic_energy": "H 60%, O 31%", "motion": "turns H₂O groups"}, {"frequency_cm-1": 523, "symmetry": "Bg", "relative_intensity": null, "raman_active": true, "kinetic_energy": "O 68%, S 16%, H 16%", "motion": "bends S₂O₃ groups"}, {"frequency_cm-1": 523, "symmetry": "Ag", "relative_intensity": null, "raman_active": true, "kinetic_energy": "O 78%, S 21%", "motion": "bends S₂O₃ groups"}, {"frequency_cm-1": 529, "symmetry": "Au (∥ b)", "relative_intensity": 3, "raman_active": false, "kinetic_energy": "O 78%, S 19%", "motion": "bends S₂O₃ groups"}, {"frequency_cm-1": 532, "symmetry": "Bu (⊥ b)", "relative_intensity": 7, "raman_active": false, "kinetic_energy": "O 54%, H 30%, S 16%", "motion": "bends S₂O₃ groups"}, {"frequency_cm-1": 558, "symmetry": "Bg", "relative_intensity": null, "raman_active": true, "kinetic_energy": "H 82%", "motion": "turns H₂O groups"}, {"frequency_cm-1": 577, "symmetry": "Au (∥ b)", "relative_intensity": 10, "raman_active": false, "kinetic_energy": "H 97%", "motion": "turns H₂O groups"}, {"frequency_cm-1": 601, "symmetry": "Bg", "relative_intensity": null, "raman_active": true, "kinetic_energy": "H 98%", "motion": "turns H₂O groups"}, {"frequency_cm-1": 612, "symmetry": "Ag", "relative_intensity": null, "raman_active": true, "kinetic_energy": "H 83%", "motion": "turns H₂O groups"}, {"frequency_cm-1": 620, "symmetry": "Bu (⊥ b)", "relative_intensity": 24, "raman_active": false, "kinetic_energy": "S 59%, O 40%"}, {"frequency_cm-1": 636, "symmetry": "Au (∥ b)", "relative_intensity": 0, "raman_active": false, "kinetic_energy": "H 96%", "motion": "turns H₂O groups"}, {"frequency_cm-1": 669, "symmetry": "Ag", "relative_intensity": null, "raman_active": true, "kinetic_energy": "S 47%, O 43%"}, {"frequency_cm-1": 987, "symmetry": "Bu (⊥ b)", "relative_intensity": 25, "raman_active": false, "kinetic_energy": "O 88%", "motion": "stretches S–O symmetrically"}, {"frequency_cm-1": 1015, "symmetry": "Ag", "relative_intensity": null, "raman_active": true, "kinetic_energy": "O 83%, S 17%", "motion": "stretches S–O symmetrically"}, {"frequency_cm-1": 1133, "symmetry": "Ag", "relative_intensity": null, "raman_active": true, "kinetic_energy": "O 56%, S 44%", "motion": "stretches S–O antisymmetrically"}, {"frequency_cm-1": 1136, "symmetry": "Bg", "relative_intensity": null, "raman_active": true, "kinetic_energy": "O 56%, S 44%", "motion": "stretches S–O antisymmetrically"}, {"frequency_cm-1": 1141, "symmetry": "Au (∥ b)", "relative_intensity": 33, "raman_active": false, "kinetic_energy": "O 56%, S 44%", "motion": "stretches S–O antisymmetrically"}, {"frequency_cm-1": 1144, "symmetry": "Bu (⊥ b)", "relative_intensity": 32, "raman_active": false, "kinetic_energy": "O 56%, S 44%", "motion": "stretches S–O antisymmetrically"}, {"frequency_cm-1": 1638, "symmetry": "Bu (⊥ b)", "relative_intensity": 2, "raman_active": false, "kinetic_energy": "H 94%", "motion": "bends H₂O groups"}, {"frequency_cm-1": 1645, "symmetry": "Ag", "relative_intensity": null, "raman_active": true, "kinetic_energy": "H 94%", "motion": "bends H₂O groups"}, {"frequency_cm-1": 3459, "symmetry": "Bu (⊥ b)", "relative_intensity": 18, "raman_active": false, "kinetic_energy": "H 96%", "motion": "stretches O–H symmetrically"}, {"frequency_cm-1": 3464, "symmetry": "Ag", "relative_intensity": null, "raman_active": true, "kinetic_energy": "H 96%", "motion": "stretches O–H symmetrically"}, {"frequency_cm-1": 3506, "symmetry": "Bg", "relative_intensity": null, "raman_active": true, "kinetic_energy": "H 92%", "motion": "stretches O–H antisymmetrically"}, {"frequency_cm-1": 3507, "symmetry": "Au (∥ b)", "relative_intensity": 100, "raman_active": false, "kinetic_energy": "H 92%", "motion": "stretches O–H antisymmetrically"}]}, "structure": {"cell": {"a": 11.281, "b": 5.82, "c": 11.259, "beta": 95.15}, "sites": [["Cs", "4i", 0.1521, 0, 0.4215], ["Cs", "4i", 0.2289, 0, 0.8509], ["H", "8j", 0.0493, 0.1341, 0.1154], ["S", "4i", 0.4544, 0, 0.1296], ["S", "4i", 0.4665, 0, 0.3119], ["O", "4i", 0.1017, 0, 0.1206], ["O", "4i", 0.4055, 0, 0.6467], ["O", "8j", 0.0926, 0.2906, 0.6488]], "relaxed_in": "r²SCAN", "starting_structure": "a calculated one from the Materials Project"}, "ground_state": {"method": "r²SCAN", "program": "dft", "energy_above_hull_meV_per_atom": 28, "magnetic_order": "none"}, "notes_on_the_results": {"notes": ["The Born charges, as means over directions and each element's atoms, are 1.36 for Cs, 0.53 for H, 0.97 for S and −1.43 for O. A line's dipole needn't follow from the mean Born charges, since their principal values run from 0.20 to 1.09 for H, from −1.50 to 3.97 for S and from −2.49 to −0.77 for O."]}, "run_times": {"this_property": ["r²SCAN DFPT Γ-point phonons, permittivity and Born charges with their ground state (20 atoms, 24 k-points, further k-points of its own for the field's response): 36 s on 16 vCPUs (AMD EPYC)."]}}